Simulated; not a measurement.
{"fragment": "SiHCl2", "formula": "SiHCl2", "covered_by": "Ir*, 30 in the cell, or 19.1 a nm²", "face": "IrSi(011)", "about": "Part of a network of reactions for the thermal atomic layer deposition of IrSi on itself. The slab was cut from the crystal at rev-vdW-DF2's lattice (a = 5.556, b = 3.295, c = 6.265 Å), and is 7.4 Å thick, with its lowest 50% of atoms held and Si outermost. In rev-vdW-DF2 it had the lowest surface energy, by only 1 to 3%, of 38 endings of 9 low-index faces that aren't polar, each in its smallest cell, at chemical potentials midway between those of the film's equilibria with its two neighbouring solids. In rev-vdW-DF2's tests of this slab with Cl, CO and an adatom, a finer k-mesh than the energies' moved an energy of adsorption by up to 0.03 eV (1.6%), and more held layers by 0.07 eV (4.1%), where the percentages are of those energies' mean size.", "method": "Plane-wave PAW DFT in our DFT code. rev-vdW-DF2 made the structures and vibrations, from starts that learned potentials proposed, and r²SCAN+rVV10, optB88-vdW and RPBE are single points on those structures. optB88-vdW is close kin to rev-vdW-DF2, so their agreement shows little. RPBE has no dispersion, so it binds large fragments too weakly, to the slab and to each other. A star marks what is adsorbed. Energies are electronic, with no zero-point energy unless they say so. PET-MAD ran with D3 dispersion. The slab is Ir48Si48, with its lowest 48 atoms held, in a cell of 1.57 nm² by 27.5 Å, with a dipole correction. Its k-mesh is 2×2 shifted for structures and 2×2 shifted for energies, which are extrapolated from a Gaussian smearing of 0.2 eV. Each energy had a search for lower electronic states. rev-vdW-DF2's also tested for a magnet, and the other methods have spin only where it found one. In a bond or a structure the slab's atoms are marked (s) and the layer's (l), and z is from the slab's highest atom under the layer alone. Atoms count as bonded within 1.22 times the sum of their covalent radii plus 0.1 Å, and hollows of different stacking aren't told apart. Wavenumbers are with the slab held still, so by the reduced mass the stretch of a bond to one of its atoms is too low, by up to about half where that atom is much the lighter. The layer is held still too, so the stretch of a heavy atom's bond to one of its light atoms can be several times too low. The layer serves as the surface. Its atoms stay near their places in the lowest arrangement found in which all touch the slab, and none of the slab's moves by over about 1.8 Å. Each energy is taken against that layer alone. Whatever the equation names is added to the whole layer. Whether such a layer would form, or last at a process's temperature, isn't tested here.", "the_layer_alone_in_rev-vdW-DF2": {"copies_by_their_bonds": {"Ir to 1 Si": 10, "Ir to 1 Ir and 2 Si": 6, "no bond to the slab": 4, "Ir to 1 Ir": 2, "Ir to 1 Ir and 1 Si": 2, "Ir to 2 Ir and 1 Si": 2, "Ir to 4 Ir and 2 Si": 2, "Ir to 4 Ir and 3 Si": 2}, "contacts_of_bonding_length_between_copies": {"Ir–Ir": 92}}, "known_errors": ["Against 9 binding energies of H, O and small molecules on Ru, Rh and Ir, derived from measurements, the mean absolute error was 0.33 eV (29% of the mean size) in rev-vdW-DF2, 0.49 (43%) in r²SCAN+rVV10, 0.33 (29%) in optB88-vdW and 0.29 (25%) in RPBE. In rev-vdW-DF2, all of them were too strong. RPBE's error is mostly that of NH₃ and two alkanes, which it binds too weakly or not at all. In rev-vdW-DF2, 7 differences between them of over 0.2 eV (0.61 on average) were 25% off, and 100% had the right sign. So rev-vdW-DF2 missed our pass mark (0.2 eV and 25%, with differences under 50% off and 85% right in sign). Trends between faces are barely tested. No measured case had a halogen, a precursor or a large ligand, or was on Mo or a compound.", "That check is of clean faces. Among spectators only two values were checked, water's binding among O on Ru and CO's barrier to burning among O on Rh (with 0.44 of a layer, against the measured 0.5), and the mean absolute error was 0.18 eV (20% of the mean size) in rev-vdW-DF2, 0.33 (37%) in r²SCAN+rVV10, 0.18 (21%) in optB88-vdW and 0.27 (30%) in RPBE. These are too few for a pass.", "A lower arrangement may exist. A fragment that is no step's reactant has seldom had such a start.", "Of 161 random states and tops on covered faces, a search twice as long from another seed found one lower by over 0.1 eV for 29 (18%), by 1.12 eV at most, and only a higher one for 25. It found one for 1 of the 2 that had none.", "In 14 random cases with no spin in the narrower cells, VASP's r²SCAN+rVV10 gave the saddles' heights over their two ends within 0.008 eV of this program's on average (1.0% of their mean size), and 0.04 eV at worst."], "search": "The learned potential PET-MAD relaxed 112 starts, and then 64 changes to the lowest. Another learned potential relaxed the lowest again, with more starts. DFT relaxed 6 of the proposed structures.", "reaction": "2 HCl(g) + SiH4(g) → SiHCl2* + 2.5 H2(g)", "its_energy_eV": {"covered": {"rev-vdW-DF2": -3.6, "r²SCAN+rVV10": -3.89, "optB88-vdW": -3.7, "RPBE": -2.5, "range": "1.39 eV, 41% of their mean size (0.29 eV without RPBE)", "signs": "agree"}}, "in_rev-vdW-DF2": {"bonded": "Cl to 1 Ir (×2); Si to 1 Ir", "bonds_to_the_slab_Å": {"Cl1–Ir(l)": [2.75], "Si2–Ir(l)": [2.27], "Cl4–Ir(l)": [2.73]}, "own_bonds_Å": {"Cl1–Si2": 2.14, "Si2–H3": 1.49, "Si2–Cl4": 2.14}, "bader_charge_e": 0.47, "bader_charges_e": {"Cl1": -0.68, "Si2": 2.43, "H3": -0.61, "Cl4": -0.67}, "work_function_eV": {"the_layer_alone": 5.57, "with_it": 5.51}, "wavenumbers_cm-1": "33 56 69 118 140 178 327 428 440 720 726 2154", "structure_Å": "Cl1 0.00 0.00 4.61; Si2 1.33 -1.62 4.17; H3 0.94 -2.62 5.20; Cl4 3.18 -0.87 4.94; Ir(l) -0.84 0.88 2.15; Ir(l) 1.42 -2.18 1.98; Ir(l) 3.41 -0.38 2.27"}, "notes": ["So that value says nothing of the layer's effect, and isn't given."], "doubts": ["Some of these results are doubtful; see the notes after them."], "notes_on_the_results": {"doubts": ["In rev-vdW-DF2 2 of 6 starts of SiHCl2* didn't stay as they were. The lowest of those became SiCl2* + H*, 0.12 eV below the given state, which may be short-lived."]}, "run_times": ["a search for a fragment's layers with the learned potential PET-MAD (132 atoms): 4,849 s on 16 vCPUs (AMD EPYC).", "anneals by molecular dynamics, and relaxations with a learned potential, and not DFT (126 atoms): 136 s on one shared H100.", "relaxations with a learned potential, and not DFT, 2 runs (126 to 130 atoms): 2 to 11 s each on one shared H100.", "rev-vdW-DF2 relaxation of a slab in our DFT code, 11 runs (126 to 130 atoms): 305 to 1,451 s each on 16 vCPUs (AMD EPYC, Intel Xeon).", "rev-vdW-DF2 single point on a slab in our DFT code, with a search for lower electronic states, 5 runs (126 to 130 atoms): 56 to 1,202 s each on 16 vCPUs (AMD EPYC, Intel Xeon).", "a search for a fragment's poses with the learned potential PET-MAD (130 atoms): 1,248 s on 16 vCPUs (Intel Xeon).", "r²SCAN+rVV10 single point on a slab in our DFT code, with a search for lower electronic states, 2 runs (126 to 130 atoms): 240 to 350 s each on 16 vCPUs (AMD EPYC).", "optB88-vdW single point on a slab in our DFT code, with a search for lower electronic states, 2 runs (126 to 130 atoms): 52 to 193 s each on 16 vCPUs (AMD EPYC, Intel Xeon).", "RPBE single point on a slab in our DFT code, with a search for lower electronic states, 2 runs (126 to 130 atoms): 71 to 150 s each on 16 vCPUs (AMD EPYC, Intel Xeon).", "rev-vdW-DF2 force constants of an adsorbate by finite differences in our DFT code (130 atoms): 867 s on 16 vCPUs (AMD EPYC)."]}